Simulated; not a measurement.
{"material": "amorphous SiO₂/largely crystalline HfO₂ with an oxide layer of 50% Be and 50% Ce", "family": "dipole layers between amorphous silica and largely crystalline hafnia", "design": {"dopant": "Be", "codopant": "Ce", "share": 50}, "added_cations_1e14_per_cm2": {"Be": 3.63, "Ce": 3.63}, "method": "Learned potentials made this structure. NEP89 quenched the two films, and PET-MAD relaxed them, and then, with every mass set to 25 u, melted the middle of the stack at 5000 K, held it at 3200 K for 4.5 ps, cooled it to 1400 K in 9 ps and then to 100 K, and relaxed it. r²SCAN at 500 eV (PAW, Γ point, dipole correction) then relaxed it for up to 12 steps, towards 0.12 eV/Å. Atoms tagged 0 stayed where the potentials put them, and those tagged 2 moved as one body. The undoped stacks' and crystalline oxides' values were calculated beforehand in the DFT code, with the same PAW files. A threshold shift is the vacuum step of a blank, which is the same stack with a layer of HfO₂, less this stack's.", "check_against_measurements": "This method missed its check: for six elements, differences between mean shifts were 0.32 V off, where 0.25 was allowed and predicting no change gives 0.44. That supports a large change's direction, and not its size. The other quantities are unchecked. No measured shift was compared for Be. No measured shift was compared for Ce.", "limits": "There is no silicon channel, gate metal or fixed charge, and the layer was put at the interface by hand. The potentials have no explicit long-range electrostatics. PET-MAD's energies favour large dipoles more than r²SCAN's do, so it probably exaggerates differences between layers. The slab's free faces can set its gap. The melt's height is fixed by an assumed volume for each oxide, which the added thickness mostly repeats.", "note": "This is one small glass. Its step scatters from glass to glass by 0.6 to 1.2 V, depending on the layer, so only the mean of many is a prediction. A state's shares are as the DFT code divides it among the atoms, and another division would give other shares.", "zero_of_the_shifts": "The blank only adds HfO₂ to HfO₂, which should shift nothing, yet its vacuum step lies 0.26 ± 0.05 V from that of the stack with no layer, for an unknown cause. So the zero of these shifts is unsure by about that much, and those from the blank were mostly more negative than the measured ones.", "threshold_shift_of_all_cells_V": {"mean": -0.338, "standard_error": 0.061, "cells": 125, "mean_from_the_stack_with_no_layer": -0.088}, "r2SCAN": {"vacuum_step_hafnia_less_silica_eV": -0.866, "slab_gap_eV": 0.856, "highest_filled_state_shares": {"O": 0.96, "Si": 0.0, "Hf": 0.04, "Ce": 0.0, "Be": 0.0}, "lowest_empty_state_shares": {"O": 0.04, "Si": 0.0, "Hf": 0.0, "Ce": 0.95, "Be": 0.0}, "threshold_shift_V": -0.363, "largest_force_left_eV_per_angstrom": 0.088, "dopants": {"Be": {"effective_coordination_number": 3.45, "oxygen_bond_angstrom": 1.588, "share_of_its_oxygens_on_Si": 0.29, "share_of_its_oxygens_on_Hf": 0.64}, "Ce": {"effective_coordination_number": 4.7, "oxygen_bond_angstrom": 2.227, "share_of_its_oxygens_on_Si": 0.4, "share_of_its_oxygens_on_Hf": 0.55}}, "Si_O_Si_bridges": 42, "oxygens_on_one_Si": 12, "O_O_bonds": 0}, "structure_from_the_learned_potentials": {"cell_angstrom": [10.5, 10.5, 29.0], "elements": "O Si O O Si Si O O O O O Si O Si O Si O O Si O O O O Si Si O Si O Si O Si O O O Si Si O O Si O O O Si O Si O Si Si Si O O O Si Si O O O Si O O O O O O O Si O O O O O O O O O Hf Hf O O O O O O O O Hf O O O O O O O Hf O O O O O O Hf Hf O O O O Hf O Hf Hf O O O Hf Hf O O O O Hf O O O Hf O Hf O O O Hf Hf Hf O Hf O Hf O Hf Hf Hf Hf O O Hf O Ce O O O O O Be Ce O Ce O Ce O Be O O O Be Be", "tags": "10000011001001100010110110111100101010111001000100110000111000100000101021221112222212211222121221111221111112211112122111212222222222111122111111111111111111111111", "positions_angstrom": [[8.402, 9.136, 9.795], [5.124, 1.172, 6.414], [5.323, 3.706, 8.752], [8.865, 1.651, 6.117], [7.66, 2.62, 6.636], [10.136, 1.412, 7.087], [10.249, 9.256, 11.937], [3.994, 0.519, 10.586], [8.237, 4.099, 6.383], [4.528, 6.225, 8.758], [1.528, 7.433, 12.701], [8.641, 9.618, 8.244], [7.549, 8.554, 5.392], [0.472, 0.102, 11.308], [4.474, 2.846, 11.909], [0.167, 6.698, 8.778], [8.772, 8.165, 7.542], [3.753, 8.69, 9.219], [3.035, 10.106, 9.627], [9.89, 0.076, 7.965], [2.244, 3.801, 12.576], [0.927, 1.094, 15.55], [0.75, 8.021, 7.982], [0.091, 7.623, 11.918], [2.037, 7.992, 14.154], [2.434, 0.303, 8.278], [7.439, 8.203, 10.727], [7.5, 6.618, 11.136], [3.569, 4.16, 11.7], [3.257, 4.356, 10.117], [5.025, 7.752, 8.802], [9.002, 6.321, 5.573], [6.264, 1.751, 10.414], [10.246, 2.674, 8.115], [2.228, 0.24, 15.119], [6.013, 2.256, 8.949], [7.125, 4.065, 13.463], [3.163, 4.462, 7.354], [9.967, 2.582, 9.794], [4.357, 5.488, 12.21], [7.084, 8.907, 12.135], [3.552, 1.296, 6.034], [1.809, 5.321, 7.052], [1.986, 9.613, 13.952], [9.44, 5.14, 6.602], [1.423, 5.681, 8.605], [2.34, 0.419, 6.668], [0.936, 2.903, 12.241], [8.935, 7.883, 5.933], [7.305, 10.165, 7.519], [1.7, 9.896, 10.515], [0.702, 3.233, 10.65], [4.047, 4.688, 8.746], [1.264, 8.144, 6.432], [5.156, 1.198, 8.052], [0.493, 4.634, 6.332], [5.998, 8.157, 9.984], [5.06, 1.421, 11.454], [8.732, 3.474, 10.361], [9.471, 5.82, 8.079], [0.996, 1.225, 6.262], [10.416, 8.448, 5.529], [10.242, 3.436, 13.23], [2.024, 6.709, 6.186], [6.22, 2.295, 5.924], [6.49, 9.203, 6.471], [7.465, 2.416, 8.24], [5.609, 8.139, 7.326], [0.014, 7.076, 10.346], [2.268, 9.375, 6.145], [9.968, 1.011, 10.356], [5.518, 10.246, 5.736], [4.414, 4.968, 23.558], [8.15, 8.208, 16.554], [6.899, 10.217, 21.79], [8.374, 3.218, 23.177], [6.861, 8.65, 18.05], [0.504, 6.769, 17.779], [3.581, 1.069, 14.841], [1.649, 3.214, 21.792], [4.416, 8.466, 23.555], [6.896, 3.219, 21.795], [9.621, 3.226, 21.59], [4.417, 1.467, 23.555], [2.852, 9.761, 16.326], [5.784, 4.968, 22.085], [4.374, 10.22, 21.598], [3.147, 6.859, 17.494], [5.626, 0.079, 17.672], [1.649, 6.714, 21.794], [1.974, 1.462, 23.605], [9.669, 1.47, 23.544], [10.458, 1.406, 19.885], [0.535, 4.965, 22.077], [6.354, 1.356, 15.459], [7.228, 8.469, 23.606], [1.973, 4.962, 23.607], [3.314, 3.494, 19.028], [9.699, 5.787, 15.523], [7.957, 10.413, 18.509], [7.863, 6.432, 15.869], [0.538, 8.464, 22.074], [4.37, 6.72, 21.599], [5.884, 3.011, 17.321], [5.698, 8.735, 19.787], [8.442, 8.123, 19.308], [6.142, 3.453, 15.176], [5.601, 4.537, 19.92], [4.527, 10.305, 19.486], [0.539, 1.464, 22.074], [7.229, 1.467, 23.605], [6.342, 6.598, 14.598], [5.224, 1.637, 19.982], [9.706, 10.033, 19.414], [4.563, 6.66, 16.112], [1.974, 8.466, 23.605], [4.694, 4.703, 15.634], [6.898, 6.717, 21.795], [1.651, 10.215, 21.788], [4.979, 10.311, 15.613], [0.279, 3.36, 17.762], [1.204, 7.662, 15.513], [9.667, 4.97, 23.551], [9.732, 3.284, 19.461], [9.669, 8.466, 23.546], [8.375, 6.716, 23.178], [4.369, 3.223, 21.6], [9.622, 6.718, 21.589], [7.227, 4.967, 23.608], [3.119, 3.213, 23.184], [8.375, 10.216, 23.175], [5.786, 1.467, 22.083], [9.625, 10.218, 21.589], [3.121, 10.214, 23.181], [0.46, 8.462, 19.888], [7.241, 1.468, 17.397], [8.596, 5.161, 18.996], [6.759, 4.477, 18.383], [3.121, 6.714, 23.184], [5.787, 8.468, 22.083], [1.78, 8.546, 17.649], [1.418, 4.869, 16.028], [0.497, 4.944, 19.95], [9.818, 6.709, 19.452], [7.73, 4.262, 16.155], [2.147, 4.751, 18.103], [5.347, 8.459, 16.565], [5.766, 0.785, 12.697], [5.488, 9.197, 14.021], [3.547, 7.352, 14.413], [9.076, 1.539, 16.471], [6.308, 9.942, 12.949], [10.191, 3.544, 15.649], [1.041, 1.256, 12.355], [5.395, 7.206, 12.818], [6.422, 6.317, 17.447], [8.528, 4.8, 12.059], [0.186, 9.964, 17.595], [0.567, 6.327, 16.097], [7.924, 2.729, 18.854], [2.827, 9.542, 18.971], [9.592, 6.625, 12.699], [4.573, 3.182, 19.997], [10.332, 0.605, 16.551]]}, "structure_after_r2SCAN": {"cell_angstrom": [10.5, 10.5, 29.0], "elements": "O Si O O Si Si O O O O O Si O Si O Si O O Si O O O O Si Si O Si O Si O Si O O O Si Si O O Si O O O Si O Si O Si Si Si O O O Si Si O O O Si O O O O O O O Si O O O O O O O O O Hf Hf O O O O O O O O Hf O O O O O O O Hf O O O O O O Hf Hf O O O O Hf O Hf Hf O O O Hf Hf O O O O Hf O O O Hf O Hf O O O Hf Hf Hf O Hf O Hf O Hf Hf Hf Hf O O Hf O Ce O O O O O Be Ce O Ce O Ce O Be O O O Be Be", "tags": "10000011001001100010110110111100101010111001000100110000111000100000101021221112222212211222121221111221111112211112122111212222222222111122111111111111111111111111", "positions_angstrom": [[8.45, 9.133, 9.785], [5.124, 1.172, 6.414], [5.323, 3.706, 8.752], [8.865, 1.651, 6.117], [7.66, 2.62, 6.636], [10.136, 1.412, 7.087], [10.302, 9.227, 11.964], [3.998, 0.489, 10.588], [8.237, 4.099, 6.383], [4.528, 6.225, 8.758], [1.588, 7.302, 12.591], [8.641, 9.618, 8.244], [7.549, 8.554, 5.392], [0.506, 0.065, 11.303], [4.498, 2.805, 11.887], [0.167, 6.698, 8.778], [8.772, 8.165, 7.542], [3.753, 8.69, 9.219], [3.035, 10.098, 9.617], [9.89, 0.076, 7.965], [2.286, 3.775, 12.551], [1.096, 0.866, 15.42], [0.75, 8.021, 7.982], [0.115, 7.593, 11.919], [2.187, 7.801, 14.033], [2.434, 0.303, 8.278], [7.486, 8.199, 10.691], [7.538, 6.619, 11.105], [3.605, 4.121, 11.666], [3.248, 4.324, 10.099], [5.025, 7.752, 8.802], [9.002, 6.321, 5.573], [6.278, 1.715, 10.398], [10.246, 2.674, 8.115], [2.415, 0.038, 15.02], [6.013, 2.256, 8.949], [7.264, 3.851, 13.359], [3.163, 4.462, 7.354], [10.016, 2.55, 9.783], [4.436, 5.433, 12.12], [7.184, 8.936, 12.082], [3.552, 1.296, 6.034], [1.809, 5.321, 7.052], [2.187, 9.426, 13.833], [9.44, 5.14, 6.602], [1.423, 5.681, 8.605], [2.34, 0.419, 6.668], [1.008, 2.852, 12.174], [8.935, 7.883, 5.933], [7.305, 10.165, 7.519], [1.704, 9.845, 10.488], [0.79, 3.176, 10.588], [4.047, 4.688, 8.746], [1.264, 8.144, 6.432], [5.156, 1.198, 8.052], [0.493, 4.634, 6.332], [6.021, 8.147, 9.976], [5.079, 1.38, 11.439], [8.803, 3.461, 10.341], [9.471, 5.82, 8.079], [0.996, 1.225, 6.262], [10.416, 8.448, 5.529], [10.288, 3.36, 13.129], [2.024, 6.709, 6.186], [6.22, 2.295, 5.924], [6.49, 9.203, 6.471], [7.465, 2.416, 8.24], [5.609, 8.139, 7.326], [-0.022, 7.055, 10.347], [2.268, 9.375, 6.145], [9.997, 0.988, 10.368], [5.518, 10.246, 5.736], [4.656, 4.623, 23.357], [8.358, 7.899, 16.339], [7.141, 9.872, 21.59], [8.616, 2.872, 22.976], [7.091, 8.335, 17.865], [0.723, 6.44, 17.6], [3.753, 0.91, 14.809], [1.891, 2.869, 21.591], [4.658, 8.121, 23.354], [7.138, 2.873, 21.594], [9.863, 2.88, 21.389], [4.659, 1.122, 23.354], [3.025, 9.516, 16.2], [6.026, 4.623, 21.884], [4.616, 9.874, 21.397], [3.354, 6.541, 17.311], [5.845, -0.241, 17.532], [1.891, 6.369, 21.593], [2.216, 1.117, 23.404], [9.911, 1.124, 23.343], [10.673, 1.077, 19.675], [0.777, 4.619, 21.876], [6.565, 1.025, 15.327], [7.47, 8.123, 23.405], [2.215, 4.616, 23.406], [3.573, 3.166, 18.824], [9.894, 5.499, 15.383], [8.174, 10.093, 18.343], [8.043, 6.16, 15.621], [0.78, 8.118, 21.873], [4.612, 6.374, 21.398], [6.084, 2.726, 17.127], [5.938, 8.391, 19.589], [8.682, 7.796, 19.095], [6.285, 3.12, 15.024], [5.851, 4.21, 19.714], [4.759, 9.966, 19.327], [0.781, 1.118, 21.873], [7.471, 1.121, 23.404], [6.544, 6.439, 14.307], [5.484, 1.307, 19.766], [9.921, 9.699, 19.226], [4.748, 6.399, 15.934], [2.216, 8.12, 23.404], [4.914, 4.459, 15.433], [7.14, 6.372, 21.594], [1.893, 9.869, 21.588], [5.104, 10.073, 15.56], [0.511, 3.05, 17.587], [1.375, 7.416, 15.381], [9.909, 4.624, 23.35], [9.951, 2.95, 19.278], [9.911, 8.12, 23.345], [8.617, 6.37, 22.977], [4.611, 2.877, 21.399], [9.863, 6.373, 21.388], [7.469, 4.622, 23.407], [3.361, 2.868, 22.983], [8.617, 9.87, 22.974], [6.028, 1.121, 21.882], [9.866, 9.872, 21.388], [3.363, 9.868, 22.98], [0.71, 8.131, 19.654], [7.443, 1.156, 17.259], [8.835, 4.854, 18.752], [6.991, 4.19, 18.17], [3.363, 6.368, 22.983], [6.029, 8.122, 21.882], [1.954, 8.24, 17.52], [1.607, 4.582, 15.857], [0.729, 4.603, 19.751], [10.043, 6.371, 19.263], [7.914, 3.969, 15.947], [2.368, 4.426, 17.94], [5.553, 8.182, 16.364], [5.807, 0.759, 12.679], [5.512, 9.068, 13.867], [3.693, 7.141, 14.256], [9.26, 1.243, 16.338], [6.365, 9.913, 12.902], [10.354, 3.285, 15.519], [1.134, 1.212, 12.32], [5.49, 7.172, 12.668], [6.621, 6.024, 17.198], [8.588, 4.762, 12.043], [0.388, 9.667, 17.409], [0.772, 6.038, 15.95], [8.134, 2.446, 18.665], [3.066, 9.221, 18.796], [9.593, 6.644, 12.735], [4.835, 2.843, 19.8], [10.52, 0.336, 16.405]]}, "run_times": ["melt and quench of 2 cells with the learned potential PET-MAD, 64 runs (164 atoms): 2,115 to 5,025 s each on 4 vCPUs (AMD EPYC, Intel Xeon).", "r²SCAN relaxation, 128 runs (164 atoms): 393 to 2,494 s each on 16 vCPUs (AMD EPYC, Intel Xeon).", "HSE06 single point, 4 runs (164 atoms): 397 to 763 s each on 16 vCPUs (AMD EPYC)."]}